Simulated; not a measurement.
{"formula": "YCu2", "space_group": "Imma", "property": "relaxed structure and ground state", "method": {"name": "PBEsol", "program": "VASP 6.6.1", "in_general": "The crystal is relaxed with density functional theory in VASP, a plane-wave PAW code, using PBEsol, a GGA functional, with spin. DFT starts from a learned potential's guess (PET-MAD or PET-OMat) where that lies near the starting structure, and from the starting structure too where the guess goes far. A few collinear magnetic orders are tried wherever a moment survives, and the relaxation keeps the starting symmetry unless such an order lowers it. All this is at 0 K, for perfectly ordered crystals, without zero-point energy, spin–orbit coupling, a Hubbard U or long-range dispersion forces. VASP gives the energies, forces and stresses, and our own optimiser moves the atoms and the cell, with the stress corrected for the finite cutoff."}, "values": {"volume_Å3_per_atom": 17.15, "density_g_per_cm3": 6.97, "formation_energy_eV_per_atom": -0.254, "band_gap_eV": 0.0, "magnetic_order": "none"}, "structure": {"cell": {"a": 4.226, "b": 6.722, "c": 7.243}, "sites": [["Y", "4e", 0, 0.25, 0.0465], ["Cu", "8h", 0, 0.0542, 0.6644]], "relaxed_in": "PBEsol", "starting_structure": "a measured one from the Crystallography Open Database", "before_relaxation": {"space_group": "Imma", "cell": {"a": 4.308, "b": 6.891, "c": 7.303}, "sites": [["Y", "4e", 0, 0.25, 0.046], ["Cu", "8h", 0, 0.052, 0.662]]}}, "measured": ["Measured at an unlisted temperature: a = 4.308 Å, b = 6.891 Å and c = 7.303 Å (Kejriwal and Ryba, Acta Crystallographica 16, 853, 1963; COD 2310298). The relaxed volume is 5.1% smaller. In the measured cell, the relaxed fractional coordinates put every atom within 0.03 Å of its measured place."], "notes_on_the_results": {"notes": ["Relaxed YCu₂: space group Imma, 6 atoms in the primitive cell, 17.15 Å³ per atom, 6.97 g/cm³", "Neighbours: Y has 12 Cu (4 at 2.92, 2 at 2.93 and 6 at 3.06 Å) and 4 Y (2 at 3.43 and 2 at 3.63 Å). Cu has 4 Cu (2 at 2.45, 1 at 2.49 and 1 at 2.63 Å) and 6 Y (2 at 2.92, 1 at 2.93 and 3 at 3.06 Å).", "Formation energy: −0.254 eV per atom, from hcp Y (space group P6_3/mmc) and fcc Cu (space group Fm-3m).", "Magnetism: no moments. No lower state came from starting with parallel spins.", "Band gap (PBEsol): none, so it is a metal. The density of states at the Fermi level, averaged over about 0.1 eV, is 0.61 per eV per atom."]}, "run_times": {"this_calculation": ["VASP, PBEsol single point, 4 runs (6 atoms): from 27 s (45 k-points, spin-polarised, light settings) to 61 s (500 k-points) on 16 vCPUs, summing to 2.8 min.", "The learned potential PET-OMat, finite-difference Hessian to precondition DFT's relaxation, 2 runs (6 atoms): 8 to 9 s each on 4 vCPUs.", "VASP, PBEsol relaxation, 2 runs (6 atoms): 2.2 min (500 k-points, 3 steps) and 2.6 min (180 k-points, 5 steps) on 16 vCPUs.", "VASP, PBEsol single point with band energies (6 atoms, 500 k-points, bands at 228 k-points): 1.8 min on 16 vCPUs (AMD EPYC).", "Together these used 2.5 vCPU-hours."]}}